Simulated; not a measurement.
{"formula": "C16H14S2", "space_group": "P-1", "property": "refractive index and optical absorption", "method": {"name": "r²SCAN+rVV10 by independent particles, moved to HSE06's gap, without excitons, local fields, phonons or spin–orbit coupling", "program": "dft", "known_error": "In our tests on three crystals of molecules or rare-gas atoms the refractive index was 6 to 9% too high, partly because their relaxed cells are denser than the measured ones."}, "notes": ["Local fields, which are strong in a molecule or a molecular ion, would lower the index most along its bonds, and can halve the birefringence.", "The onsets rest on HSE06's gap, which is too narrow in such crystals, and leave out excitons, which lower a real edge and so take back much of that error, or reverse it. In our two tests, that gap lay 0.3 and 0.4 eV above the measured edge of absorption.", "Coordinates of k are in the reciprocal axes of the conventional cell.", "The remaining notes are on the crystal's structure and ground state.", "In a crystal of molecules, the gap in r²SCAN+rVV10 was typically 35 to 45% narrower than by G₀W₀ in our tests."], "caution": "Some of these results are doubtful; see the notes after them.", "values": {"refractive_index_at_long_wavelengths": 1.81, "electronic_permittivity": 3.27, "refractive_index_at_589_nm": 1.84, "refractive_index_at_589_nm_by_polarisation": {"at 36° from b": 1.79, "at 5° from c": 1.81, "at 36° from a": 1.91}, "birefringence_at_long_wavelengths": 0.109, "birefringence_at_589_nm": 0.123, "abbe_number": 41, "onset_of_direct_absorption_at_1_per_μm_eV": 4.25, "onset_above_band_gap_eV": 0.03, "onset_of_direct_absorption_at_10_per_μm_eV": 5.85, "direct_absorption_at_589_nm_per_μm": 0, "efficiency_of_an_ideal_solar_cell_0.5_μm_thick_by_direct_absorption_percent": 0.0}, "structure": {"cell": {"a": 5.973, "b": 9.085, "c": 11.066, "alpha": 79.02, "beta": 77.1, "gamma": 89.62}, "sites": [["C", "2i", 0.0411, 0.0379, 0.1934], ["C", "2i", 0.0512, 0.054, 0.3308], ["C", "2i", 0.0861, 0.7939, 0.2414], ["C", "2i", 0.0947, 0.809, 0.379], ["C", "2i", 0.1166, 0.0871, 0.6154], ["C", "2i", 0.1254, 0.1031, 0.7527], ["C", "2i", 0.2168, 0.5009, 0.819], ["C", "2i", 0.2343, 0.5301, 0.6731], ["C", "2i", 0.2535, 0.9339, 0.1875], ["C", "2i", 0.2618, 0.9501, 0.3246], ["C", "2i", 0.3647, 0.6474, 0.802], ["C", "2i", 0.3832, 0.6775, 0.6553], ["C", "2i", 0.3934, 0.415, 0.3613], ["C", "2i", 0.4095, 0.444, 0.2155], ["C", "2i", 0.4406, 0.4096, 0.8021], ["C", "2i", 0.4579, 0.4378, 0.6559], ["H", "2i", 0.0387, 0.1597, 0.3642], ["H", "2i", 0.0611, 0.4701, 0.8926], ["H", "2i", 0.1019, 0.6908, 0.2046], ["H", "2i", 0.1167, 0.7167, 0.4536], ["H", "2i", 0.0907, 0.5191, 0.6292], ["H", "2i", 0.2652, 0.0961, 0.5364], ["H", "2i", 0.279, 0.1213, 0.786], ["H", "2i", 0.2376, 0.3808, 0.4341], ["H", "2i", 0.2697, 0.4304, 0.1696], ["H", "2i", 0.3606, 0.7857, 0.5977], ["H", "2i", 0.4003, 0.9447, 0.1075], ["H", "2i", 0.4181, 0.972, 0.3545], ["H", "2i", 0.4632, 0.3036, 0.862], ["H", "2i", 0.4943, 0.3528, 0.5975], ["S", "2i", 0.0231, 0.1837, 0.0644], ["S", "2i", 0.321, 0.7738, 0.9079]], "relaxed_in": "r²SCAN+rVV10", "starting_structure": "a measured one from the Crystallography Open Database"}, "ground_state": {"method": "r²SCAN+rVV10", "program": "dft", "energy_above_hull_meV_per_atom": 484, "magnetic_order": "none"}, "notes_on_the_results": {"notes": ["Every transition is moved up by 0.97 eV, which makes the least direct gap 4.23 eV, as in HSE06. That is also its band gap.", "The transition across r²SCAN+rVV10's least direct gap, at the zone-boundary point k = (0.5, 0.5, 0.5), is weak: its Kane energy 2|p|²/m is 0.24 eV, as a mean over polarisations. The first transition at that point whose mean Kane energy is 1 eV or more lies 3.00 eV higher.", "Some polarisation reaches 1 per μm at 4.23 eV, but from 5.01 to 5.25 eV none does, and only at 5.66 eV do they all. The first polarisation lies at 6° from a and the last at 29° from c, 88° apart. In between, the strongest absorption falls back to 0.79 per μm, at 5.12 eV.", "Up to 11 eV, the mean ε₂, smoothed by 0.1 eV, has a peak of 2.8 at 8.5 eV.", "A weaker band lies below the main absorption, and the onset at 1 per μm may be either's.", "The remaining notes are on the crystal's structure and ground state.", "Its volume ends 7% smaller than in the measured structure from which it began. The calculation leaves out thermal and zero-point expansion."]}, "run_times": {"this_property": ["HSE06 single point with band energies (64 atoms, 12 k-points, bands at 4 k-points): 59 s on 32 vCPUs (Intel Xeon).", "r²SCAN+rVV10 single point with independent-particle optics (64 atoms, 36 k-points, 18-point k-mesh for the optics, 236 bands, k·p interpolation between the k-points): 52 s on 16 vCPUs (Intel Xeon).", "r²SCAN+rVV10 single point with independent-particle optics (64 atoms, 36 k-points, 1 k-point for the optics, 87 empty bands): 35 s on 16 vCPUs (Intel Xeon).", "Together these used 55 vCPU-minutes."]}}